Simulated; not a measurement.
{"formula": "Ba5Pt2In", "space_group": "Immm", "property": "Bader charges", "method": {"name": "r²SCAN, with Bader's analysis of the density", "program": "our DFT code", "known_error": "In our tests on over 100 crystals, our DFT code's and VASP's mean charges of an element differed by 0.01 e in the median, and by about 0.3 e at most, in perchlorates, where our DFT code's match a calculation with all the electrons."}, "notes": ["Sites are numbered by element in the order of the structure's list, and are given only where an element's atoms differ by 0.05 e or more.", "A Bader charge is not an oxidation state: in a salt it's usually smaller, and in an alloy it also counts how the atoms share the space.", "Our own script averages the atoms' charges, and gives any maximum of the density on a bond between two like atoms of a non-metal or metalloid to those atoms.", "Electrons between the atoms, as in an electride, count as an atom's unless the density has a maximum there.", "The values leave out spin–orbit coupling."], "structure": {"cell": {"a": 4.66, "b": 8.098, "c": 16.693}, "sites": [["Ba", "2a", 0, 0, 0], ["Ba", "8l", 0, 0.2353, 0.3488], ["Pt", "4i", 0, 0, 0.1896], ["In", "2d", 0.5, 0, 0.5]], "relaxed_in": "r²SCAN", "starting_structure": "a calculated one from the Alexandria database"}, "values": {"mean_charges_e": {"Ba": 1.02, "Pt": -1.72, "In": -1.64}, "charges_of_unlike_sites_e": {"Ba1": 0.7, "Ba2": 1.09}, "mean_basin_volumes_Å3": {"Ba": 33.7, "Pt": 41.3, "In": 63.6}}, "ground_state": {"method": "r²SCAN", "program": "our DFT code", "energy_above_hull_meV_per_atom": 80, "magnetic_order": "none"}, "notes_on_the_results": {"notes": ["The remaining notes are on the crystal's structure and ground state.", "Another structure of this formula, one built by analogy with a form of Ba₅InSi₂, in space group I4/mcm, lies 62 meV per atom below the crystal."]}, "run_times": {"this_property": ["Our DFT code, r²SCAN single point with Bader charges (8 atoms, 288 k-points): 30 s on 4 vCPUs (Intel Xeon)."]}}